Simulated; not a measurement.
{"formula": "Y6SiP2Se3", "space_group": "C2/m", "property": "relaxed structure and formation energy", "method": {"name": "r²SCAN", "program": "dft", "known_error": "On compounds other than oxides and halides in our tests, it missed measured formation enthalpies by 0.06 eV per atom and volumes by 1.6% on average. Its competing phases and elements may have used any of our builds. Put on one zero, their energies agreed within 0.13 meV per atom in nine of ten, but about one magnetic run in fifty ended in another state."}, "notes": ["A learned potential took the relaxation's first steps, and DFT finished it. No distortion of lower symmetry was looked for, except any that an order of spins or orbitals brings, so the crystal may be unstable against one.", "The hull is built from a list of measured and predicted phases of these elements, in the same method. Most of those were relaxed by a learned potential and then loosely by DFT, which in a few left the potential's cell as it was.", "In our tests the cohesive energies of 22 transition metals missed by 0.4 eV per atom on average, and a compound carries its elements' errors in proportion.", "The states at the Fermi level are averaged over about 0.1 eV.", "A label such as Y1 counts that element's sites, in the structure's order.", "The formation energy is relative to hcp Y (ferromagnetic in r²SCAN, unlike the real metal; the moments lower that metal by about 40 meV per Y atom), diamond Si, black P (measured enthalpies usually start from red P or else from white P, which lies higher) and trigonal Se.", "Our list of phases has no other structure of this formula, so none was compared."], "structure": {"cell": {"a": 17.809, "b": 4.055, "c": 8.187, "beta": 103.97}, "sites": [["Y", "4i", 0.1626, 0, 0.0942], ["Y", "4i", 0.1713, 0, 0.5722], ["Y", "4i", 0.4962, 0, 0.7588], ["Si", "2a", 0, 0, 0], ["P", "4i", 0.3325, 0, 0.6651], ["Se", "2c", 0, 0, 0.5], ["Se", "4i", 0.3324, 0, 0.1678]], "relaxed_in": "r²SCAN", "before_relaxation": {"source": "a calculated one from the Alexandria database", "space_group": "C2/m", "cell": {"a": 17.851, "b": 4.062, "c": 8.198, "beta": 104.08}, "sites": [["Y", "4i", 0.1626, 0, 0.0946], ["Y", "4i", 0.1715, 0, 0.5718], ["Y", "4i", 0.496, 0, 0.7587], ["Si", "2a", 0, 0, 0], ["P", "4i", 0.3326, 0, 0.6651], ["Se", "2c", 0, 0, 0.5], ["Se", "4i", 0.3325, 0, 0.1678]]}}, "values": {"formation_energy_eV_per_atom": -1.88, "energy_above_hull_meV_per_atom": 1, "cohesive_energy_eV_per_atom": 5.53, "band_gap_eV": 0.0, "states_at_fermi_level_per_eV_per_atom": 0.3, "unenhanced_sommerfeld_coefficient_mJ_per_K2_per_mol_of_atoms": 0.7, "density_g_per_cm3": 4.98, "volume_Å3_per_atom": 23.91, "magnetic_order": "none", "dimensions_of_bonding": 3, "is_polar": false, "nearest_neighbours_Å": {"Y–P": 2.79, "Y–Si": 2.81, "Y–Se": 2.94}, "neighbours": {"Y1": "1 Si at 2.81 Å, 2 P at 2.81 Å and 3 Se (1 at 2.94 and 2 at 2.97 Å)", "Y2": "3 P (1 at 2.79 and 2 at 2.80 Å) and 3 Se (2 at 2.95 and 1 at 2.96 Å) [YP₃Se₃ octahedron, angles 87 to 93°]", "Y3": "2 Si at 2.82 Å, 1 P at 2.83 Å and 3 Se (2 at 2.95 and 1 at 2.96 Å)", "Si": "6 Y (2 at 2.81 and 4 at 2.82 Å) [octahedron]", "P": "6 Y at 2.79 to 2.83 Å", "Se1 and Se2": "6 Y at 2.94 to 2.97 Å"}, "shortest_distances_of_other_pairs_Å": {"Y–Y": 3.87}, "lowest_mixture_of_other_formulas": [{"formula": "Y3P2Se", "space_group": "P-3m1", "share_of_atoms": 0.5, "formation_energy_eV_per_atom": -2.01, "structure_is_from": "OQMD"}, {"formula": "Y3SiSe2", "space_group": "Immm", "share_of_atoms": 0.5, "formation_energy_eV_per_atom": -1.754, "structure_is_by_analogy": true}], "energy_above_that_mixture_meV_per_atom": 1}, "notes_on_the_results": {"notes": ["Through its 2 P and 3 Se, Y1 shares edges with 8 Y, and corners with 9 Y (Y–P/Se–Y 86 to 180°). Through its 3 P and 3 Se, Y2 shares edges with 12 Y, and corners with 6 Y (Y–P/Se–Y 179 to 180°). Through its 1 P and 3 Se, Y3 shares edges with 5 Y, and corners with 10 Y (Y–P/Se–Y 86 to 180°). That count leaves out Si.", "No lower state came from starting with parallel spins."]}, "run_times": {"relaxation_and_ground_state": ["The learned potential PET-MAD, first guess at the structure, which DFT may not use (12 atoms): 13 s on 4 vCPUs (AMD EPYC).", "r²SCAN single point, 2 runs (12 atoms): 16 s (36 k-points, spin-polarised) and 16 s (135 k-points, light settings) on 4 vCPUs (AMD EPYC).", "r²SCAN single point, 3 runs (12 atoms): from 8 s (135 k-points, spin-polarised, light settings) to 12 s (288 k-points) on 16 vCPUs (AMD EPYC), summing to 29 s.", "r²SCAN relaxation (12 atoms, 135 k-points, 5 steps): 12 s on 16 vCPUs (AMD EPYC).", "r²SCAN single point with band energies (12 atoms, 160 k-points, bands at 225 k-points): 18 s on 16 vCPUs (AMD EPYC).", "Together these used 19 vCPU-minutes."]}}